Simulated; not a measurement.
{"formula": "MgGeN2", "space_group": "Pna2_1", "property": "surface energy and band edges", "of": {"face": "(1 0 0)", "termination": "N, with MgGeN at 0.15 Å beneath it as cut"}, "method": {"name": "r²SCAN on a slab, with HSE06 for the band edges that are marked so", "program": "dft", "known_error": "In our tests on ten faces, ionisation energies were on average 0.4 eV off in HSE06 and 0.8 in r²SCAN, and up to 1.1 and 1.7 too low (MgO), and seven faces' affinities 0.3 and 0.4 eV off on average, and up to 0.9 and 1.2; the surface energy is untested."}, "notes": ["The band edges are the crystal's own, and leave out the face's states in the gap.", "The cut breaks 5.9 Ge–N (1.87 Å) and 5.9 Mg–N (2.07 Å) bonds per nm², for the two new faces together.", "The slab is bare and stoichiometric. A learned potential (PET-OMat) chose its cut and starting positions, from which r²SCAN relaxed it, with its middle held. A reconstruction may have been missed.", "The remaining notes are on the crystal's structure and ground state.", "The gap in r²SCAN is typically 20 to 30% too narrow, by our tests."], "caution": "Some of these results are doubtful; see the notes after them.", "structure": {"cell": {"a": 5.498, "b": 6.606, "c": 5.171}, "sites": [["Mg", "4a", 0.0849, 0.1234, 0], ["Ge", "4a", 0.0736, 0.6258, 0.0078], ["N", "4a", 0.0598, 0.6066, 0.3673], ["N", "4a", 0.1006, 0.1439, 0.406]], "relaxed_in": "r²SCAN", "starting_structure": "a calculated one from the Materials Project", "slab": {"atoms": 48, "thickness_A": 16.5, "surface_cell": {"a": 5.17, "b": 6.61, "gamma": 90.0}}}, "values": {"surface_energy_J_per_m2": 1.85, "ionisation_energy_eV": 5.82, "electron_affinity_eV": 2.48, "ionisation_energy_hse06_eV": 6.29, "electron_affinity_hse06_eV": 2.15, "gap_at_face_eV": 1.82, "filled_surface_states_above_valence_top_eV": 0.85, "empty_surface_states_below_conduction_bottom_eV": 0.68, "tensile_surface_stress_averaged_over_directions_N_per_m": -0.8, "outer_atoms_move_out_from_slab_middle_A": {"N": -0.02}}, "ground_state": {"method": "r²SCAN", "program": "dft", "energy_above_hull_meV_per_atom": 0, "magnetic_order": "none"}, "notes_on_the_results": {"notes": ["Those states suggest that broken Ge–N bonds are left dangling, and a face that rebonds can have a far lower energy and other band edges.", "The remaining notes are on the crystal's structure and ground state.", "An estimate puts this formula's other structure higher. It rests on a stored DFT result in the DFT code's r²SCAN+rVV10, shifted by a fit to the scale of the DFT code's r²SCAN. Only the shift depends on a structure that a learned potential relaxed."]}, "run_times": {"this_property": ["The learned potential PET-OMat, first guess at the structure, which DFT may not use (16 atoms): 8 s on 4 vCPUs (AMD EPYC).", "The learned potential PET-OMat, screening and relaxations of candidate slabs, 3 runs (at most 128 atoms): from 95 s (1 face) to 12 min (13 faces) on 16 vCPUs (AMD EPYC), summing to 17 min.", "r²SCAN relaxation in a fixed cell, 6 runs (cell with vacuum): from 39 s (32 atoms, 12 k-points, 4 steps) to 2.7 min (48 atoms, 12 k-points, 5 steps) on 16 vCPUs (AMD EPYC), summing to 8.7 min.", "r²SCAN single point, 8 runs: from 7 s (16 atoms, 80 k-points) to 30 s (32 atoms, 16 k-points, cell with vacuum) on 4 vCPUs (AMD EPYC), summing to 2.3 min.", "r²SCAN single point, 7 runs: from 18 s (48 atoms, 16 k-points, cell with vacuum) to 11 min (80 atoms, 77 k-points, cell with vacuum) on 16 vCPUs, summing to 15 min.", "r²SCAN single point with band energies, 3 runs (cell with vacuum): from 86 s (48 atoms, 16 k-points, bands at 29 k-points) to 7.4 min (80 atoms, 12 k-points, bands at 22 k-points) on 16 vCPUs, summing to 12 min.", "r²SCAN single point with band energies, 2 runs (16 atoms, bands at 1 k-point): 5 s (36 k-points) and 5 s (32 k-points) on 4 vCPUs (AMD EPYC).", "HSE06 single point with band energies (16 atoms, 36 k-points, bands at 1 k-point): 42 s on 16 vCPUs (AMD EPYC).", "HSE06 single point, 3 runs (cell with vacuum): from 82 s (32 atoms, 6 k-points) to 6.4 min (48 atoms, 6 k-points) on 16 vCPUs (AMD EPYC), summing to 10 min.", "Together these used 17 vCPU-hours.", "These runs were for 4 cuts of its faces together."]}}